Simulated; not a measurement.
{"material": "Pt(111) on Ti-ended PbTiO₃(100) (tetragonal perovskite structure)", "family": "metal films on oxides and halides", "design": {"metal": "Pt(111)", "substrate": "PbTiO3(100):Ti"}, "interface": "Pt(111) on Ti-ended PbTiO₃(100) (tetragonal perovskite structure)", "metal_structure": "fcc", "model": "A clean film on a clean face, at 0 K. It is strained to a common cell with at least six of its atoms to a layer, and never to a smaller one or a multiple of that, even where the two lattices match, so it usually meets the face at many different sites. The work of adhesion is the work to part them, or twice the metal's surface energy if that is less. The contact angle follows from it by the Young–Dupré equation.", "method": "r²SCAN+rVV10 with PAW at 450 eV, in the DFT code. The learned potential PET-MAD searched for the face's reconstruction and the film's placing, and DFT relaxed the lowest that it found, with the ceramic's lower half held and the film's outer layers rigid. There is no dipole correction. Each material's crystal and surface energy, and an insulator's band edges, were calculated once beforehand, and aren't among this design's timed runs.", "check_against_measurements": {"summary": "The work of adhesion was compared with published wetting, mostly read at second hand (Harding 1970, Ogino 1973, Li 1992, Gladkikh 2015, and others). Nearly all is of liquid drops, whose works were divided by 0.78, the median ratio of the liquids' measured tensions to the calculated surface energies. On 46 pairs, changes were 0.73 J/m² off, against 0.84 for predicting none, but changes of substrate alone were no better than predicting none, and Fe, Co and Ni on silica came out about 1 J/m² too low. So the least change is supported only for a change of metal. A single contact angle, fitted to all pairs, does better, at 0.60. Pairs that reacted in the laboratory were left out, though some are allowed here, such as Ti on MgO. The angle was not scored, and the height and the barrier are unchecked. Three pairs that were found later, on Y₂O₃ and BaTiO₃, were missed by 0.4 to 0.6 J/m², and leave those figures nearly as they are. Only 16 of the listed crystals were compared, so the rest are unchecked, as are films of Sb, Bi and compounds.", "properties": {"work of adhesion": {"bar": "missed, with an error in a change of 0.73 J/m² where at most 0.45 was allowed, and 73% of signs right where 80% were needed", "least_change_taken_as_resolved": "0.8 J/m²"}}, "failed": {"a work of adhesion's change between two substrates": "an error in a change of 0.68 J/m², against a bar of 0.45 and 0.60 for predicting no change"}}, "warnings": ["This face's ending names its highest atoms, or an ionic crystal's highest cation, which needn't make up its whole outer plane.", "There is no Hubbard U, and no spin unless the metal is a magnet, so electrons that pass to the oxide's cations are poorly described.", "There is no spin–orbit coupling, which weakens the bonds of metallic bismuth, and lowers the conduction edge of a compound of lead or bismuth."], "work_of_adhesion_J_per_m2": 1.26, "work_to_part_J_per_m2": 1.26, "work_to_part_before_sides_relax_J_per_m2": 1.75, "work_to_part_by_PET_MAD_J_per_m2": 0.8, "given_back_as_sides_relax_J_per_m2": {"film": 0.08, "ceramic": 0.41}, "contact_angle_degrees": 114, "metal_surface_energy_J_per_m2": 2.1, "ceramic_surface_energy_mean_of_both_faces_J_per_m2": 1.07, "first_layer_above_highest_ceramic_atom_angstrom": 2.21, "first_layer_to_nearest_ceramic_atom": {"Pt–Ti": {"least_angstrom": 2.58, "mean_angstrom": 2.96, "film_atoms": 10, "film_atoms_near_the_least": 7, "near_means_within_angstrom": 0.35}, "Pt–O": {"least_angstrom": 2.13, "mean_angstrom": 2.71, "film_atoms": 10, "film_atoms_near_the_least": 4, "near_means_within_angstrom": 0.35}, "Pt–Pb": {"least_angstrom": 4.42, "mean_angstrom": 4.6, "film_atoms": 10, "film_atoms_near_the_least": 7, "near_means_within_angstrom": 0.35}}, "in_the_top_angstrom_of_a_cell_of_the_bare_face": "2 O and 1 Ti", "area_angstrom2": 65.3, "film_principal_strains": [0.0358, -0.055], "angle_as_laid_between_film_shortest_in_plane_bond_and_face_shortest_repeat_degrees": 8.8, "k_mesh": [5, 2, 1], "electron_barrier_with_HSE06_edges_eV": 1.52, "ceramic_HSE06_gap_on_its_mesh_eV": 2.93, "barrier_range_over_the_middle_atoms_eV": 0.21, "barrier_definition": "The bulk's HSE06 conduction edge, lined up on the electrostatic potential at the slab's middle atoms, less the slab's r²SCAN+rVV10 Fermi level. The range is the span of those atoms' line-ups. That span is between single sites of a thin, relaxed slab, and isn't the mean's error. In 173 test designs the innermost atoms alone moved the mean by at most about 0.25 eV.", "bulk_HSE06_and_r2SCAN_edges_seconds_on_16_CPUs": 9, "crystals": ["PbTiO₃ is indexed in P4mm, with a = 3.874 Å, c = 4.215 Å, as DFT relaxed it. It started from the Crystallography Open Database's entry 2107521, which PET-MAD relaxed first."], "structure_relaxed_by_PET_MAD": {"cell_angstrom": [[3.874, 4.215, 0.0], [-7.749, 8.43, 0.0], [0.0, 0.0, 30.047]], "elements": ["Ti", "Ti", "Ti", "Ti", "O", "O", "O", "O", "O", "O", "O", "O", "Pb", "Pb", "Pb", "Pb", "O", "O", "O", "O", "Ti", "Ti", "Ti", "Ti", "O", "O", "O", "O", "O", "O", "O", "O", "Pb", "Pb", "Pb", "Pb", "O", "O", "O", "O", "Ti", "Ti", "Ti", "Ti", "O", "O", "O", "O", "O", "O", "O", "O", "Pb", "Pb", "Pb", "Pb", "O", "O", "O", "O", "Pt", "Pt", "Pt", "Pt", "Pt", "Pt", "Pt", "Pt", "Pt", "Pt", "Pt", "Pt", "Pt", "Pt", "Pt", "Pt", "Pt", "Pt", "Pt", "Pt", "Pt", "Pt", "Pt", "Pt", "Pt", "Pt", "Pt", "Pt", "Pt", "Pt", "Pt", "Pt", "Pt", "Pt", "Pt", "Pt", "Pt", "Pt", "Pt", "Pt"], "positions_angstrom": [[-1.875, 2.179, 15.091], [-1.972, 6.376, 15.166], [-5.824, 6.676, 15.154], [1.959, 2.249, 15.086], [1.96, 4.641, 14.905], [-2.17, 4.586, 15.282], [-1.692, 9.129, 15.374], [-5.797, 8.926, 14.91], [-0.075, 6.635, 15.367], [-3.765, 7.078, 15.389], [-3.855, 10.967, 14.962], [-0.014, 2.536, 14.98], [-3.912, 4.221, 13.263], [-3.852, 8.517, 13.298], [-0.022, 0.064, 13.26], [0.06, 4.212, 13.247], [-2.092, 2.632, 13.225], [-1.953, 6.749, 13.302], [-5.617, 6.799, 13.251], [1.917, 2.618, 13.158], [-1.954, 2.277, 11.264], [-1.95, 6.469, 11.248], [-5.786, 6.495, 11.275], [1.954, 2.25, 11.262], [1.903, 4.726, 11.274], [-1.986, 4.709, 11.258], [-1.896, 8.947, 11.291], [-5.773, 8.917, 11.273], [-0.035, 6.853, 11.259], [-3.844, 6.88, 11.248], [-3.845, 11.041, 11.285], [-0.024, 2.613, 11.279], [-0.0, 8.407, 9.332], [-3.874, 8.407, 9.332], [-3.874, 12.622, 9.332], [-0.0, 4.192, 9.332], [-1.937, 2.609, 9.332], [-1.937, 6.824, 9.332], [-5.812, 6.824, 9.332], [1.937, 2.609, 9.332], [-1.937, 2.232, 7.343], [-1.937, 6.447, 7.343], [-5.812, 6.447, 7.343], [1.937, 2.232, 7.343], [1.939, 4.669, 7.339], [-1.935, 4.669, 7.339], [-1.935, 8.884, 7.339], [-5.81, 8.884, 7.339], [0.0, 6.845, 7.377], [-3.874, 6.845, 7.377], [-3.874, 11.06, 7.377], [0.0, 2.63, 7.377], [-0.003, 8.214, 5.5], [-3.878, 8.214, 5.5], [-3.878, 12.429, 5.5], [-0.003, 3.999, 5.5], [-1.937, 2.619, 5.501], [-1.937, 6.834, 5.501], [-5.811, 6.834, 5.501], [1.937, 2.619, 5.501], [3.465, 10.922, 17.464], [1.494, 8.805, 17.477], [-1.368, 9.165, 17.479], [0.546, 11.308, 17.49], [-2.183, 11.723, 17.699], [-4.832, 12.152, 17.704], [-0.226, 13.84, 17.724], [-2.892, 14.256, 17.706], [2.214, 6.257, 17.713], [4.145, 8.356, 17.739], [4.3, 9.892, 19.99], [2.351, 7.794, 19.994], [-0.347, 8.179, 19.814], [1.6, 10.297, 19.81], [-1.072, 10.68, 19.957], [-3.783, 11.122, 20.027], [0.86, 12.79, 19.962], [-1.85, 13.226, 20.03], [-4.581, 13.669, 20.043], [-2.647, 15.773, 20.051], [1.546, 4.633, 22.281], [3.483, 6.741, 22.281], [0.771, 7.162, 22.281], [2.708, 9.27, 22.281], [-0.004, 9.691, 22.281], [-2.716, 10.113, 22.281], [1.933, 11.798, 22.281], [-0.779, 12.22, 22.281], [-3.491, 12.642, 22.281], [-1.554, 14.749, 22.281], [3.096, 10.815, 24.547], [1.158, 8.708, 24.547], [-1.554, 9.129, 24.547], [0.383, 11.236, 24.547], [-2.329, 11.658, 24.547], [-5.041, 12.08, 24.547], [-0.391, 13.766, 24.547], [-3.104, 14.187, 24.547], [1.933, 6.179, 24.547], [3.87, 8.286, 24.547]]}, "structure_relaxed_by_DFT": {"cell_angstrom": [[3.874, 4.215, 0.0], [-7.749, 8.43, 0.0], [0.0, 0.0, 30.047]], "elements": ["Ti", "Ti", "Ti", "Ti", "O", "O", "O", "O", "O", "O", "O", "O", "Pb", "Pb", "Pb", "Pb", "O", "O", "O", "O", "Ti", "Ti", "Ti", "Ti", "O", "O", "O", "O", "O", "O", "O", "O", "Pb", "Pb", "Pb", "Pb", "O", "O", "O", "O", "Ti", "Ti", "Ti", "Ti", "O", "O", "O", "O", "O", "O", "O", "O", "Pb", "Pb", "Pb", "Pb", "O", "O", "O", "O", "Pt", "Pt", "Pt", "Pt", "Pt", "Pt", "Pt", "Pt", "Pt", "Pt", "Pt", "Pt", "Pt", "Pt", "Pt", "Pt", "Pt", "Pt", "Pt", "Pt", "Pt", "Pt", "Pt", "Pt", "Pt", "Pt", "Pt", "Pt", "Pt", "Pt", "Pt", "Pt", "Pt", "Pt", "Pt", "Pt", "Pt", "Pt", "Pt", "Pt"], "positions_angstrom": [[-1.891, 2.148, 15.059], [-1.973, 6.375, 15.123], [-5.848, 6.665, 15.11], [1.937, 2.23, 15.03], [1.951, 4.605, 14.903], [-2.158, 4.591, 15.223], [-1.691, 9.107, 15.334], [-5.817, 8.895, 14.88], [-0.076, 6.639, 15.311], [-3.769, 7.049, 15.344], [-3.87, 10.927, 14.95], [-0.021, 2.502, 14.945], [-3.921, 4.222, 13.292], [-3.871, 8.514, 13.27], [-0.036, 0.062, 13.221], [0.016, 4.197, 13.225], [-2.09, 2.622, 13.204], [-1.955, 6.756, 13.277], [-5.626, 6.77, 13.228], [1.916, 2.605, 13.143], [-1.97, 2.269, 11.244], [-1.951, 6.466, 11.236], [-5.786, 6.476, 11.25], [1.947, 2.244, 11.241], [1.909, 4.712, 11.268], [-1.98, 4.702, 11.256], [-1.904, 8.925, 11.273], [-5.783, 8.907, 11.276], [-0.032, 6.83, 11.245], [-3.853, 6.862, 11.236], [-3.85, 11.025, 11.283], [-0.026, 2.603, 11.283], [0.0, 8.407, 9.332], [-3.874, 8.407, 9.332], [-3.874, 12.622, 9.332], [0.0, 4.192, 9.332], [-1.937, 2.609, 9.332], [-1.937, 6.824, 9.332], [-5.812, 6.824, 9.332], [1.937, 2.609, 9.332], [-1.937, 2.232, 7.343], [-1.937, 6.447, 7.343], [-5.812, 6.447, 7.343], [1.937, 2.232, 7.343], [1.939, 4.669, 7.339], [-1.935, 4.669, 7.339], [-1.935, 8.884, 7.339], [-5.81, 8.884, 7.339], [0.0, 6.845, 7.377], [-3.874, 6.845, 7.377], [-3.874, 11.06, 7.377], [0.0, 2.63, 7.377], [-0.003, 8.214, 5.5], [-3.878, 8.214, 5.5], [-3.878, 12.429, 5.5], [-0.003, 3.999, 5.5], [-1.937, 2.619, 5.501], [-1.937, 6.834, 5.501], [-5.811, 6.834, 5.501], [1.937, 2.619, 5.501], [3.424, 10.962, 17.428], [1.463, 8.852, 17.442], [-1.401, 9.201, 17.444], [0.506, 11.339, 17.451], [-2.221, 11.755, 17.613], [-4.883, 12.195, 17.631], [-0.272, 13.872, 17.636], [-2.938, 14.29, 17.624], [2.172, 6.304, 17.634], [4.097, 8.398, 17.64], [4.312, 9.901, 19.9], [2.367, 7.799, 19.907], [-0.326, 8.204, 19.751], [1.62, 10.317, 19.756], [-1.068, 10.712, 19.861], [-3.79, 11.146, 19.923], [0.866, 12.822, 19.868], [-1.845, 13.251, 19.924], [-4.573, 13.677, 19.938], [-2.644, 15.788, 19.936], [1.578, 4.64, 22.167], [3.515, 6.748, 22.167], [0.803, 7.169, 22.167], [2.74, 9.277, 22.167], [0.028, 9.698, 22.167], [-2.684, 10.12, 22.167], [1.965, 11.806, 22.167], [-0.747, 12.227, 22.167], [-3.459, 12.649, 22.167], [-1.522, 14.756, 22.167], [3.127, 10.822, 24.434], [1.19, 8.715, 24.434], [-1.522, 9.136, 24.434], [0.415, 11.244, 24.434], [-2.297, 11.665, 24.434], [-5.009, 12.087, 24.434], [-0.36, 13.773, 24.434], [-3.072, 14.194, 24.434], [1.965, 6.186, 24.434], [3.902, 8.293, 24.434]]}, "run_times": ["search of a film's placings with PET-MAD (100 atoms): 89 s on 16 vCPUs (AMD EPYC).", "r²SCAN+rVV10 relaxation of a slab, 5 runs (40 to 100 atoms): 34 to 268 s each on 16 vCPUs (AMD EPYC).", "r²SCAN+rVV10 levels of a slab (100 atoms): 126 s on 16 vCPUs (AMD EPYC)."]}